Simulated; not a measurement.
{"formula": "TlBiS2", "space_group": "R-3m", "property": "relaxed structure and ground state", "method": {"name": "LDA", "program": "dft", "in_general": "The crystal is relaxed with density functional theory in a plane-wave PAW code, using LDA, the local density approximation, with spin. DFT starts from a learned potential's guess (PET-MAD or PET-OMat) where that lies near the starting structure, and from the starting structure too where the guess goes far. A few collinear magnetic orders are tried wherever a moment survives, and the relaxation keeps the starting symmetry unless such an order lowers it. All this is at 0 K, for perfectly ordered crystals, without zero-point energy, spin–orbit coupling, a Hubbard U or long-range dispersion forces.", "caveats": ["Its PAW files were made for PBE, and in tests two programs' LDA formation energies typically differed by 0.01 eV per atom, and by 0.02 in oxides."]}, "structure": {"cell": {"a": 4.052, "c": 21.301}, "sites": [["Tl", "3a", 0, 0, 0], ["Bi", "3b", 0, 0, 0.5], ["S", "6c", 0, 0, 0.24]], "relaxed_in": "LDA", "starting_structure": "a measured one from the Crystallography Open Database", "before_relaxation": {"space_group": "R-3m", "cell": {"a": 4.104, "c": 21.872}, "sites": [["Tl", "3a", 0, 0, 0], ["Bi", "3b", 0, 0, 0.5], ["S", "6c", 0, 0, 0.2376]]}}, "values": {"volume_Å3_per_atom": 25.24, "density_g_per_cm3": 7.85, "formation_energy_eV_per_atom": -0.426, "band_gap_eV": 0.0, "magnetic_order": "none"}, "measured": ["Measured at 295 K: a = 4.104 Å and c = 21.872 Å (Teske and Bensch, Acta Crystallographica E, 2006; COD 2209681). The relaxed volume is 5.1% smaller. In the measured cell, the relaxed fractional coordinates put every atom within 0.06 Å of its measured place."], "notes_on_the_results": {"notes": ["Relaxed TlBiS₂: space group R-3m, 4 atoms in the primitive cell, 25.24 Å³ per atom, 7.85 g/cm³", "Neighbours: Tl has 6 S at 3.07 Å [TlS₆ octahedron, angles 83 to 97°]. Bi has 6 S at 2.81 Å [BiS₆ octahedron]. S has 3 Bi at 2.81 Å and 3 Tl at 3.07 Å.", "Formation energy: −0.426 eV per atom, from hcp Tl (space group P6_3/mmc), rhombohedral Bi (space group R-3m) and orthorhombic S₈ (space group Fddd).", "Magnetism: no moments survive from a start with parallel spins.", "Band gap (LDA): none, or under 0.05 eV, as the valence and conduction bands touch or nearly do. They are at most 0.01 eV apart, and the search goes no further. The density of states at the Fermi level, averaged over about 0.1 eV, is under 0.02 per eV per atom."]}, "run_times": {"this_calculation": ["LDA single point, 3 runs (4 atoms): from 3 s (108 k-points, spin-polarised) to 3 s (392 k-points, light settings) on 4 vCPUs (AMD EPYC), summing to 9 s.", "LDA relaxation, 2 runs (4 atoms): 4 s (196 k-points, 6 steps) and 4 s (400 k-points, 5 steps) on 4 vCPUs (AMD EPYC).", "LDA relaxation (4 atoms, 2,048 k-points, 5 steps): 8 s on 16 vCPUs (AMD EPYC).", "LDA single point with band energies, 4 runs (4 atoms, 500 k-points): from 3 s (bands at 3 k-points) to 7 s (bands at 739 k-points) on 4 vCPUs (AMD EPYC), summing to 18 s.", "Together these used 4.5 vCPU-minutes."]}}